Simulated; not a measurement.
{"formula": "Zr4NbTe4", "space_group": "I4/m", "property": "Bader charges", "method": {"name": "r²SCAN, with Bader's analysis of the density", "program": "our DFT code", "known_error": "In our tests on over 100 crystals, our DFT code's and VASP's mean charges of an element differed by 0.01 e in the median, and by about 0.3 e at most, in perchlorates, where our DFT code's match a calculation with all the electrons."}, "notes": ["A Bader charge is not an oxidation state: in a salt it's usually smaller, and in an alloy it also counts how the atoms share the space.", "Our own script averages the atoms' charges, and gives any maximum of the density on a bond between two like atoms of a non-metal or metalloid to those atoms.", "Electrons between the atoms, as in an electride, count as an atom's unless the density has a maximum there.", "The values leave out spin–orbit coupling."], "structure": {"cell": {"a": 10.719, "c": 3.898}, "sites": [["Zr", "8h", 0.3145, 0.377, 0], ["Nb", "2a", 0, 0, 0], ["Te", "8h", 0.0561, 0.2803, 0]], "relaxed_in": "r²SCAN", "starting_structure": "a calculated one, made by putting other elements into a structure from the Materials Project or the Crystallography Open Database and relaxing it with the learned potential PET-OMat"}, "values": {"mean_charges_e": {"Zr": 1.22, "Nb": -0.02, "Te": -1.22}, "mean_basin_volumes_Å3": {"Zr": 16.6, "Nb": 20.2, "Te": 34.3}}, "ground_state": {"method": "r²SCAN", "program": "our DFT code", "energy_above_hull_meV_per_atom": 0, "magnetic_order": "none"}, "run_times": {"this_property": ["Our DFT code, r²SCAN single point with Bader charges (9 atoms, 648 k-points): 12 s on 16 vCPUs (AMD EPYC)."]}}